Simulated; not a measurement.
{"formula": "BaNbS4", "space_group": "C2/c", "property": "electric field gradients and quadrupole couplings", "method": {"name": "r²SCAN+rVV10", "program": "dft", "known_error": "In our tests on 74 crystals, 83 quadrupole couplings of various elements lay typically 10% from the measured ones, and within 25% four times in five, though small ones can be far off."}, "notes": ["The gradients are for atoms at rest. Vzz is the tensor's principal value of largest size. A coupling is the size of eQVzz/h, for the isotope's tabulated quadrupole moment Q (Stone, IAEA, INDC(NDS)-0833, 2021). A site's number counts its element's sites in the structure's order."], "caution": "Some of these results are doubtful; see the notes after them.", "structure": {"cell": {"a": 7.408, "b": 13.67, "c": 6.002, "beta": 96.2}, "sites": [["Ba", "4e", 0, 0.1314, 0.25], ["Nb", "4e", 0, 0.5379, 0.25], ["S", "8f", 0.0916, 0.2911, 0.6314], ["S", "8f", 0.2297, 0.4502, 0.0897]], "relaxed_in": "r²SCAN+rVV10", "starting_structure": "a calculated one from the Alexandria database"}, "values": {"sites": {"Ba": {"Vzz_1e21_V_per_m2": 6.46, "asymmetry": 0.6, "isotope": "137Ba", "quadrupole_coupling_size_MHz": 36.9, "highest_NQR_line_MHz": 19.5}, "Nb": {"Vzz_1e21_V_per_m2": 13.0, "asymmetry": 0.56, "Vzz_axis": "along b", "isotope": "93Nb", "quadrupole_coupling_size_MHz": 101, "highest_NQR_line_MHz": 16.4}, "S1": {"Vzz_1e21_V_per_m2": 24.1, "asymmetry": 0.53, "isotope": "33S", "quadrupole_coupling_size_MHz": 40.4, "highest_NQR_line_MHz": 21.2}, "S2": {"Vzz_1e21_V_per_m2": -3.91, "asymmetry": 0.09, "isotope": "33S", "quadrupole_coupling_size_MHz": 6.55, "highest_NQR_line_MHz": 3.28}}}, "ground_state": {"method": "r²SCAN+rVV10", "program": "dft", "energy_above_hull_meV_per_atom": 129, "magnetic_order": "none"}, "notes_on_the_results": {"notes": ["By Löwdin's projections, Nb's d orbitals hold 3.95 electrons, and dxy + dx²−y² − (dxz + dyz)/2 − dz² is +0.41, with z along the axis of Vzz. These counts move charge from anions to cations, so they compare only between sites with like neighbours, and to about 0.03 electron. A positive imbalance makes Vzz more positive, but uneven p orbitals, which aren't counted, often outweigh it.", "At Ba, S1 and S2, a coarser mesh of k-points may change the gradient by up to a quarter, or by 0.04 × 10²¹ V/m² where it is small."]}, "run_times": {"this_property": ["r²SCAN+rVV10 single point with electric field gradients, 2 runs (12 atoms): 13 s (324 k-points) and 15 s (675 k-points) on 16 vCPUs (AMD EPYC).", "r²SCAN+rVV10 single point (12 atoms, 324 k-points): 21 s on 16 vCPUs (AMD EPYC).", "Together these used 13 vCPU-minutes."]}}